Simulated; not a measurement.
{"formula": "Pb2Nb2O3(SeO3)4", "space_group": "C2/c", "property": "relaxed structure and ground state", "method": {"name": "SCAN", "program": "VASP 6.6.1", "in_general": "The crystal is relaxed with density functional theory in VASP, a plane-wave PAW code, using SCAN, a meta-GGA functional, with spin. DFT starts from a learned potential's guess (PET-MAD or PET-OMat) where that lies near the starting structure, and from the starting structure too where the guess goes far. A few collinear magnetic orders are tried wherever a moment survives, and the relaxation keeps the starting symmetry unless such an order lowers it. All this is at 0 K, for perfectly ordered crystals, without zero-point energy, spin–orbit coupling, a Hubbard U or long-range dispersion forces. VASP gives the energies, forces and stresses, and our own optimiser moves the atoms and the cell, with the stress corrected for the finite cutoff.", "caveats": ["Spin–orbit coupling, which is left out, may narrow this gap. In our tests on 186 insulators with lead, pooled over methods from PBE and r²SCAN to hybrids and G₀W₀, it took 0.3 eV off the gap in the median, and up to 1.4."]}, "values": {"volume_Å3_per_atom": 15.63, "density_g_per_cm3": 5.34, "formation_energy_eV_per_atom": -1.594, "band_gap_eV": 3.03, "least_direct_gap_eV": 3.07, "magnetic_order": "none"}, "structure": {"cell": {"a": 26.666, "b": 7.032, "c": 7.691, "beta": 94.25}, "sites": [["Pb", "8f", 0.2037, 0.1115, 0.3102], ["Nb", "8f", 0.071, 0.491, 0.2381], ["Se", "8f", 0.0799, 0.0733, 0.5155], ["Se", "8f", 0.1884, 0.3914, 0.938], ["O", "4e", 0, 0.4961, 0.25], ["O", "8f", 0.075, 0.2282, 0.6901], ["O", "8f", 0.075, 0.2216, 0.3358], ["O", "8f", 0.0754, 0.4262, 0.0139], ["O", "8f", 0.1411, 0.0214, 0.5301], ["O", "8f", 0.1485, 0.4935, 0.2853], ["O", "8f", 0.2167, 0.2341, 0.8117], ["O", "8f", 0.2338, 0.4369, 0.452]], "relaxed_in": "SCAN", "starting_structure": "a measured one from the Crystallography Open Database", "before_relaxation": {"space_group": "C2/c", "cell": {"a": 26.493, "b": 7.001, "c": 7.686, "beta": 94.5}, "sites": [["Pb", "8f", 0.2024, 0.1119, 0.3125], ["Nb", "8f", 0.071, 0.4913, 0.2371], ["Se", "8f", 0.0787, 0.0733, 0.5139], ["Se", "8f", 0.1888, 0.391, 0.938], ["O", "4e", 0, 0.4969, 0.25], ["O", "8f", 0.074, 0.2281, 0.6875], ["O", "8f", 0.0751, 0.2215, 0.3364], ["O", "8f", 0.0747, 0.4265, 0.0152], ["O", "8f", 0.1396, 0.0171, 0.532], ["O", "8f", 0.1481, 0.4935, 0.2856], ["O", "8f", 0.2171, 0.2339, 0.8131], ["O", "8f", 0.2345, 0.4374, 0.4517]]}}, "measured": ["Measured at an unlisted temperature: a = 26.493 Å, b = 7.001 Å, c = 7.686 Å and β = 94.50° (Li et al., Inorganic Chemistry, 2010; COD 4315915). The relaxed volume is 1.2% larger. In the measured cell, the relaxed fractional coordinates put every atom within 0.06 Å of its measured place."], "notes_on_the_results": {"notes": ["Relaxed Pb₂Nb₂O₃(SeO₃)₄: space group C2/c, 46 atoms in the primitive cell, 15.63 Å³ per atom, 5.34 g/cm³", "Neighbours: Pb has 8 O at 2.41 to 3.06 Å [1 more O at 3.54 Å]. Nb has 6 O at 1.80 to 2.20 Å [NbO₆ octahedron, uneven bonds, angles 81 to 101°]. Se1 and Se2 have 3 O at 1.67 to 1.74 Å [SeO₃ trigonal pyramid]. O1 has 2 Nb at 1.90 Å (178° apart). O2, O3 and O6 have 1 Se at 1.73 to 1.74 Å and 1 Nb at 2.01 to 2.07 Å (Se–O–Nb 133 to 149°). O4 has 2 Nb at 1.80 and 2.20 Å (149° apart). O5 and O7 have 1 Se at 1.67 to 1.69 Å and 2 Pb at 2.46 to 2.79 Å. O8 has 1 Se at 1.71 Å and 3 Pb (1 at 2.41, 1 at 2.63 and 1 at 2.98 Å). The shortest Nb–Nb distance is 3.80 Å.", "Formation energy: −1.594 eV per atom, from fcc Pb (space group Fm-3m), bcc Nb (space group Im-3m), trigonal Se (space group P3_121) and O₂ molecules.", "Magnetism: no moments survive from a start with parallel spins.", "Band gap (SCAN): 3.03 eV, indirect, from a point near k = (0.62, 0.4, −0.16) to a point near k = (0, 0.2, 0). At their nearest, the two edges' k-points lie 0.26 Å⁻¹ apart. The least direct gap is 3.07 eV, at a point near k = (0.17, 0.37, −0.08). Spin–orbit coupling, which is left out, may narrow this gap. In our tests on 186 insulators with lead, pooled over methods from PBE and r²SCAN to hybrids and G₀W₀, it took 0.3 eV off the gap in the median, and up to 1.4. Here k is in the reciprocal axes of the conventional cell."]}, "run_times": {"this_calculation": ["The learned potential PET-MAD, first guess at the structure, which DFT may not use (46 atoms): 17 s on 4 vCPUs (AMD EPYC).", "VASP, SCAN single point, 2 runs (46 atoms): 13 min (36 k-points) and 15 min (9 k-points, spin-polarised, light settings) on 16 vCPUs (AMD EPYC).", "The learned potential PET-OMat, finite-difference Hessian to precondition DFT's relaxation (46 atoms): 16 s on 4 vCPUs (AMD EPYC).", "VASP, SCAN relaxation (46 atoms, 9 k-points, 11 steps): 29 min on 16 vCPUs (AMD EPYC).", "VASP, SCAN single point with band energies (46 atoms, 15 k-points, bands at 117 k-points): 71 min on 16 vCPUs (Intel Xeon).", "Together these used 34 vCPU-hours."]}}